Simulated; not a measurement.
{"material": "amorphous Zn₄₉Si₃₀In₂₁ oxide", "nominal_atomic_percent": {"In": 8.73, "O": 58.42, "Si": 12.47, "Zn": 20.37}, "how_its_cells_were_made": "The learned potential PET-MAD-S 1.6 cooled 6 melts of about 98 atoms (starting temperature 3400 to 4000 K) at 75 to 88 K/ps, with its pressure corrected to DFT's, to 45% of their starting temperature, and then to 300 K in a few ps. VASP, in r²SCAN+rVV10 without spin, then relaxed each glass's atoms and volume at 0 K. Springs kept the hot anions from pairing. So fast a quench leaves more disorder than a real glass has, and the composition may really crystallise or unmix.", "cell": "Number 5 of 6. One cell's values scatter about the glass's.", "atoms_in_the_cell": {"In": 8, "O": 56, "Si": 12, "Zn": 20}, "structure": {"method": "A learned potential's quench, last relaxed in r²SCAN+rVV10 by our DFT code.", "cubic_cell_side_angstrom": 10.597, "positions_angstrom": {"In": [[3.53, 5.31, 3.42], [7.53, 2.21, 3.22], [5.82, 3.23, 0.53], [6.34, 0.69, 8.74], [8.62, 10.07, 6.19], [3.35, 10.13, 10.06], [2.7, 10.09, 5.2], [10.59, 4.77, 0.41]], "O": [[7.84, 0.02, 3.99], [5.17, 2.41, 9.18], [7.02, 6.91, 8.43], [9.71, 1.5, 3.11], [6.71, 0.39, 6.69], [7.61, 2.0, 0.79], [2.78, 1.31, 9.21], [9.27, 4.59, 7.0], [10.13, 9.79, 4.7], [5.65, 1.02, 2.94], [9.6, 1.34, 6.39], [8.34, 6.31, 2.14], [9.95, 1.11, 10.28], [4.5, 6.21, 9.3], [3.7, 4.33, 0.79], [4.86, 9.59, 7.76], [9.82, 8.13, 10.45], [4.95, 6.41, 2.49], [1.77, 9.18, 3.44], [6.96, 5.7, 4.85], [6.92, 8.6, 6.06], [2.32, 6.62, 4.37], [9.84, 6.66, 4.34], [4.02, 1.79, 6.84], [1.11, 5.71, 9.55], [7.31, 9.57, 9.75], [2.53, 7.7, 1.21], [0.66, 2.69, 7.88], [6.57, 4.88, 10.18], [4.8, 9.7, 5.03], [3.85, 9.91, 2.15], [1.66, 10.1, 0.84], [5.83, 4.9, 7.43], [9.3, 3.66, 10.05], [9.6, 8.99, 7.65], [1.34, 3.1, 0.55], [9.51, 4.27, 3.39], [3.13, 1.13, 3.96], [4.16, 4.22, 5.1], [5.32, 0.27, 0.04], [2.25, 8.66, 8.98], [1.45, 0.33, 6.71], [4.02, 7.02, 6.5], [3.58, 1.89, 1.49], [4.85, 8.48, 10.38], [1.17, 2.58, 5.34], [6.7, 8.93, 1.68], [6.25, 3.73, 2.52], [1.86, 5.71, 6.83], [9.56, 9.57, 2.15], [0.34, 6.01, 1.93], [7.97, 1.95, 8.74], [2.19, 3.72, 2.92], [3.12, 3.79, 8.31], [1.73, 8.36, 6.08], [7.57, 2.95, 5.21]], "Si": [[9.69, 5.84, 2.96], [2.38, 9.13, 1.97], [5.73, 9.69, 6.38], [2.67, 3.24, 1.44], [0.57, 1.71, 6.58], [4.09, 0.88, 2.67], [6.1, 9.43, 0.25], [8.71, 2.17, 10.18], [3.77, 2.31, 8.33], [2.48, 6.9, 5.94], [9.4, 10.52, 3.44], [6.07, 5.65, 8.88]], "Zn": [[0.97, 1.94, 9.61], [8.48, 8.13, 8.95], [3.87, 4.96, 6.95], [8.53, 8.08, 1.43], [6.66, 5.62, 2.88], [4.03, 7.88, 8.31], [6.17, 9.75, 3.42], [0.33, 2.95, 3.66], [1.14, 7.56, 10.28], [2.92, 5.06, 9.7], [3.15, 2.58, 5.29], [8.74, 4.93, 5.24], [8.46, 2.83, 7.04], [6.69, 6.73, 6.42], [10.28, 9.99, 0.4], [0.45, 4.71, 7.63], [6.04, 4.0, 5.44], [0.87, 9.23, 7.68], [4.39, 6.92, 0.78], [0.47, 8.06, 4.36]]}}, "density": {"method": "The volume that VASP's r²SCAN+rVV10 gave after the learned potential's quench.", "known_error": "It was 4% from the measured density (root mean square) in 45 oxide glasses and dense films.", "g_per_cm3": 4.83}, "thermal_conductivity": {"method": "Calculated by the harmonic theory of Allen and Feldman, in r²SCAN+rVV10 without spin, by our plane-wave PAW DFT code. That relaxed the cell's atoms again at its volume, to 0.003 eV/Å, and found its force constants by perturbation theory, at 500 eV and Γ. They were interpolated to 4×4×4 wavevectors, with the long-ranged forces of the Born charges. A mode's diffusivity sums its couplings to the others by the heat flux, and we gave that sum's delta function a Gaussian's standard deviation of 1.2 meV, which is four spacings of the lower half of the modes. The modes have Bose–Einstein statistics, and the structure is frozen at every temperature. Anharmonicity, the long free paths of sound waves, any electrons' heat and a film's interfaces are left out.", "known_error": "It usually reads low, and it failed its check on films. For about 55 bulk oxide glasses at room temperature, it gave a median 0.8 of the measured value, and 0.65 to 1.1 for eight in ten. About a quarter of those were measured as diffusivities, which we multiplied by our own heat capacities. For 19 oxide and nitride films the median was 0.8 too, but that range was 0.5 to 1.6, and it predicted the changes between one laboratory's films no better than assuming none. In–Zn and In–Ga–Zn oxides read 0.45 to 0.75, and no oxide of Hf or Zr could be checked. Other temperatures are nearly unchecked, and the cold values can be much lower still, as Si₃N₄'s was at 100 K.", "at_300_k_w_per_m_k": 0.606, "along_x_y_and_z_at_300_k_w_per_m_k": [0.629, 0.578, 0.612], "by_temperature_w_per_m_k": {"100 K": 0.376, "150 K": 0.471, "200 K": 0.532, "250 K": 0.575, "300 K": 0.606, "400 K": 0.647, "500 K": 0.672, "600 K": 0.687}}, "dielectric_response": {"method": "Perturbation theory in r²SCAN+rVV10 by our DFT code, on a shifted 2×2×2 mesh, with the ions' part from the harmonic modes at Γ. One soft mode can dominate that part in a cell.", "known_error": "These weren't themselves checked against measurements. In 356 oxide cells both constants were a median 2% above those of a method in VASP, whose static constant erred by about 25% against measured oxides. That one was 1.6 to 1.8 times too high for five of nine films with much La or Zr, and only 0.4 to 0.6 of the four highest measured constants, those of Nb₂O₅, SrTa₂O₆, LaLuO₃ and a bismuth borate.", "electronic_dielectric_constant": 3.39, "static_dielectric_constant": 10.7, "mean_born_charges_e": {"In": 3.19, "O": -1.88, "Si": 3.1, "Zn": 2.13}}, "run_times": ["r²SCAN+rVV10 relaxation, perturbation theory with a field and Allen–Feldman sums in our DFT code (96 atoms): 426 s on 16 vCPUs (AMD EPYC)."]}